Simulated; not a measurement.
{"material": "amorphous SiO₂/largely crystalline HfO₂ with an oxide layer of 75% P and 25% Ga", "family": "dipole layers between amorphous silica and largely crystalline hafnia", "design": {"dopant": "P", "codopant": "Ga", "share": 25}, "added_cations_1e14_per_cm2": {"Ga": 1.81, "P": 5.44}, "method": "Learned potentials made this structure. NEP89 quenched the two films, and PET-MAD relaxed them, and then, with every mass set to 25 u, melted the middle of the stack at 5000 K, held it at 3200 K for 4.5 ps, cooled it to 1400 K in 9 ps and then to 100 K, and relaxed it. r²SCAN at 500 eV (PAW, Γ point, dipole correction) then relaxed it for up to 12 steps, towards 0.12 eV/Å. Atoms tagged 0 stayed where the potentials put them, and those tagged 2 moved as one body. The undoped stacks' and crystalline oxides' values were calculated beforehand in the DFT code, with the same PAW files. A threshold shift is the vacuum step of a blank, which is the same stack with a layer of HfO₂, less this stack's. In trials with P alone, no chain of bonds joined the silica to the hafnia in 3 of 16 cells. The shift of such a cell is that of two separate faces with the oxide between them, and not of a bonded gate stack.", "check_against_measurements": "This method missed its check: for six elements, differences between mean shifts were 0.32 V off, where 0.25 was allowed and predicting no change gives 0.44. That supports a large change's direction, and not its size. The other quantities are unchecked. No measured shift was compared for Ga. No measured shift was compared for P.", "limits": "There is no silicon channel, gate metal or fixed charge, and the layer was put at the interface by hand. The potentials have no explicit long-range electrostatics. PET-MAD's energies favour large dipoles more than r²SCAN's do, so it probably exaggerates differences between layers. The slab's free faces can set its gap. The melt's height is fixed by an assumed volume for each oxide, which the added thickness mostly repeats.", "note": "This is one small glass. Its step scatters from glass to glass by 0.6 to 1.2 V, depending on the layer, so only the mean of many is a prediction. A state's shares are as the DFT code divides it among the atoms, and another division would give other shares.", "zero_of_the_shifts": "The blank only adds HfO₂ to HfO₂, which should shift nothing, yet its vacuum step lies 0.26 ± 0.05 V from that of the stack with no layer, for an unknown cause. So the zero of these shifts is unsure by about that much, and those from the blank were mostly more negative than the measured ones.", "threshold_shift_of_all_cells_V": {"mean": -0.287, "standard_error": 0.1, "cells": 124, "mean_from_the_stack_with_no_layer": -0.021}, "r2SCAN": {"vacuum_step_hafnia_less_silica_eV": -2.189, "slab_gap_eV": 4.016, "highest_filled_state_shares": {"O": 0.95, "Si": 0.0, "Hf": 0.0, "P": 0.05, "Ga": 0.0}, "lowest_empty_state_shares": {"O": 0.41, "Si": 0.0, "Hf": 0.58, "P": 0.0, "Ga": 0.0}, "threshold_shift_V": 0.596, "largest_force_left_eV_per_angstrom": 0.088, "dopants": {"Ga": {"effective_coordination_number": 3.31, "oxygen_bond_angstrom": 1.786, "share_of_its_oxygens_on_Si": 0.29, "share_of_its_oxygens_on_Hf": 0.14}, "P": {"effective_coordination_number": 3.76, "oxygen_bond_angstrom": 1.541, "share_of_its_oxygens_on_Si": 0.1, "share_of_its_oxygens_on_Hf": 0.3}}, "Si_O_Si_bridges": 46, "oxygens_on_one_Si": 4, "O_O_bonds": 0}, "structure_from_the_learned_potentials": {"cell_angstrom": [10.5, 10.5, 30.0], "elements": "O O O Si O Si O Si O O O Si Si O Si O Si O O Si O O O Si Si O O O Si Si O Si O Si O Si O Si O Si O O Si O Si O O O O Si O O O O O O O O O O Si O Si O Si O O O O O Si O O O O O Hf O Hf Hf Hf Hf O O O O Hf O O Hf O O Hf O O Hf O O Hf O O O Hf O O O O Hf O Hf Hf O O O Hf O Hf O Hf O Hf O O Hf O O O O O O O O O O Hf Hf O Hf O Hf O O Hf O P O P P O P O O O Ga O O O O P Ga P O O O O O O O O O", "tags": "00010110010111000001011011011100011010101001101101001010110000110101000111112111221121212222221222112111212122122211121211122221211211212212211211111111111111111111111111", "positions_angstrom": [[5.747, 2.725, 7.672], [1.735, 3.892, 5.703], [0.318, 4.396, 7.85], [6.286, 3.08, 9.153], [6.294, 5.914, 7.532], [3.601, 4.381, 13.479], [1.068, 3.871, 10.352], [0.259, 4.372, 6.222], [9.318, 0.576, 5.442], [8.449, 5.191, 14.13], [5.131, 6.697, 5.436], [9.452, 8.696, 11.175], [0.4, 4.985, 9.366], [0.456, 2.008, 12.17], [8.843, 1.992, 6.102], [10.344, 5.91, 5.819], [7.461, 5.685, 8.634], [9.013, 8.357, 6.082], [1.593, 8.544, 7.806], [6.483, 9.201, 11.212], [6.5, 4.325, 5.481], [5.426, 8.821, 10.058], [10.008, 9.919, 12.116], [5.953, 2.95, 6.083], [1.432, 7.936, 9.298], [4.786, 4.986, 12.544], [3.918, 0.04, 8.668], [9.52, 5.299, 10.171], [8.365, 6.001, 11.084], [4.14, 8.923, 9.073], [9.634, 3.344, 5.612], [9.035, 6.769, 6.284], [1.346, 0.962, 8.474], [1.014, 3.516, 11.932], [6.12, 2.735, 12.343], [6.416, 5.857, 5.903], [0.112, 8.486, 10.059], [2.049, 9.017, 6.323], [6.802, 1.778, 9.953], [10.226, 0.905, 8.505], [7.305, 6.58, 9.963], [4.352, 7.884, 7.775], [3.193, 3.701, 6.431], [1.317, 6.322, 9.29], [5.923, 4.221, 11.721], [0.735, 9.336, 5.466], [2.852, 8.403, 9.945], [4.161, 3.195, 14.417], [9.304, 1.963, 7.671], [6.867, 1.541, 11.576], [8.743, 6.346, 7.856], [9.842, 10.011, 7.778], [0.011, 4.609, 12.702], [4.4, 3.028, 5.518], [7.997, 9.205, 10.618], [3.531, 5.275, 6.912], [5.358, 3.951, 10.186], [2.476, 3.665, 12.541], [7.236, 1.981, 5.767], [2.794, 10.474, 6.431], [9.833, 9.723, 6.178], [7.792, 6.409, 5.328], [9.823, 0.978, 11.642], [8.383, 1.505, 12.129], [3.943, 6.858, 6.539], [9.806, 1.002, 10.033], [7.516, 4.09, 8.951], [9.103, 7.239, 11.854], [2.828, 7.73, 5.725], [3.059, 2.506, 7.554], [2.815, 0.906, 7.783], [6.107, 0.149, 11.822], [2.012, 2.71, 21.022], [3.96, 2.75, 19.272], [2.425, 6.812, 17.008], [0.401, 7.824, 19.053], [0.435, 5.564, 24.241], [5.544, 5.383, 20.581], [9.034, 4.009, 19.25], [0.399, 1.204, 20.597], [2.186, 8.228, 23.137], [7.434, 5.565, 24.241], [4.938, 6.263, 16.71], [3.187, 1.898, 16.751], [7.435, 6.817, 22.658], [5.725, 0.138, 20.766], [9.184, 8.228, 23.14], [5.758, 2.648, 21.018], [7.432, 4.093, 22.854], [5.681, 2.977, 23.144], [0.433, 9.343, 22.854], [9.182, 4.417, 24.669], [7.435, 0.312, 24.247], [7.432, 1.566, 22.666], [5.687, 3.42, 17.251], [0.434, 0.311, 24.248], [5.688, 9.665, 24.669], [2.184, 4.415, 24.671], [2.244, 3.908, 19.429], [0.453, 4.815, 19.16], [7.437, 9.346, 22.85], [3.662, 5.301, 18.656], [7.354, 6.502, 20.522], [7.416, 5.129, 18.946], [5.679, 1.609, 24.62], [7.42, 7.854, 19.101], [2.182, 6.857, 24.609], [0.414, 6.476, 20.532], [5.684, 6.86, 24.611], [3.933, 5.564, 24.24], [5.812, 3.778, 19.186], [3.93, 4.091, 22.851], [9.182, 9.663, 24.672], [9.185, 1.607, 24.62], [2.022, 9.279, 19.234], [9.185, 7.934, 21.014], [5.786, 9.228, 19.186], [2.181, 1.605, 24.622], [9.11, 9.123, 19.366], [5.681, 4.419, 24.666], [3.987, 1.198, 20.568], [5.574, 7.948, 20.93], [2.144, 0.151, 20.771], [2.182, 2.974, 23.146], [0.434, 6.816, 22.656], [3.934, 6.817, 22.656], [2.186, 9.662, 24.667], [9.603, 3.433, 17.292], [9.186, 6.858, 24.613], [9.156, 0.114, 20.922], [2.269, 7.974, 20.904], [0.434, 1.564, 22.664], [2.26, 5.41, 20.826], [1.426, 2.054, 18.574], [9.182, 2.976, 23.145], [3.925, 6.59, 20.606], [3.931, 1.566, 22.664], [5.687, 8.228, 23.137], [9.127, 5.445, 20.751], [3.936, 0.312, 24.247], [3.938, 9.344, 22.853], [7.487, 2.607, 19.117], [7.445, 1.235, 20.577], [0.434, 4.091, 22.854], [7.044, 8.941, 16.092], [9.391, 2.701, 20.829], [0.231, 3.305, 16.317], [3.826, 6.52, 17.61], [0.253, 10.317, 19.109], [9.876, 4.961, 14.103], [10.269, 3.542, 14.86], [8.418, 8.991, 16.638], [4.456, 8.658, 14.033], [4.502, 3.0, 16.098], [1.947, 10.334, 17.311], [0.213, 6.044, 14.808], [0.733, 1.805, 16.24], [3.974, 7.67, 18.716], [1.893, 1.322, 17.253], [1.828, 5.819, 15.6], [5.907, 8.606, 14.036], [1.451, 4.197, 16.608], [6.531, 8.294, 12.618], [7.489, 10.364, 19.032], [7.382, 4.942, 11.802], [2.997, 5.598, 14.307], [6.673, 9.876, 14.776], [5.918, 9.156, 17.102], [3.931, 10.182, 19.13], [6.666, 7.668, 15.123]]}, "structure_after_r2SCAN": {"cell_angstrom": [10.5, 10.5, 30.0], "elements": "O O O Si O Si O Si O O O Si Si O Si O Si O O Si O O O Si Si O O O Si Si O Si O Si O Si O Si O Si O O Si O Si O O O O Si O O O O O O O O O O Si O Si O Si O O O O O Si O O O O O Hf O Hf Hf Hf Hf O O O O Hf O O Hf O O Hf O O Hf O O Hf O O O Hf O O O O Hf O Hf Hf O O O Hf O Hf O Hf O Hf O O Hf O O O O O O O O O O Hf Hf O Hf O Hf O O Hf O P O P P O P O O O Ga O O O O P Ga P O O O O O O O O O", "tags": "00010110010111000001011011011100011010101001101101001010110000110101000111112111221121212222221222112111212122122211121211122221211211212212211211111111111111111111111111", "positions_angstrom": [[5.747, 2.725, 7.672], [1.735, 3.892, 5.703], [0.318, 4.396, 7.85], [6.304, 3.06, 9.166], [6.294, 5.914, 7.532], [3.602, 4.137, 13.452], [1.06, 3.794, 10.322], [0.259, 4.372, 6.222], [9.318, 0.576, 5.442], [8.43, 4.113, 14.206], [5.131, 6.697, 5.436], [9.479, 8.607, 11.16], [0.42, 4.953, 9.372], [0.611, 1.788, 12.065], [8.843, 1.992, 6.102], [10.344, 5.91, 5.819], [7.461, 5.685, 8.634], [9.013, 8.357, 6.082], [1.593, 8.544, 7.806], [6.52, 9.135, 11.131], [6.5, 4.325, 5.481], [5.463, 8.825, 9.972], [10.027, 9.81, 12.113], [5.953, 2.95, 6.083], [1.461, 7.895, 9.288], [4.847, 4.835, 12.68], [3.918, 0.04, 8.668], [9.545, 5.263, 10.19], [8.382, 5.954, 11.093], [4.139, 8.926, 9.051], [9.634, 3.344, 5.612], [9.035, 6.769, 6.284], [1.346, 0.962, 8.474], [1.115, 3.313, 11.862], [6.207, 2.644, 12.363], [6.416, 5.857, 5.903], [0.127, 8.412, 10.039], [2.049, 9.017, 6.323], [6.855, 1.754, 9.948], [10.226, 0.905, 8.505], [7.315, 6.54, 9.986], [4.352, 7.884, 7.775], [3.193, 3.701, 6.431], [1.36, 6.277, 9.29], [5.986, 4.144, 11.789], [0.735, 9.336, 5.466], [2.87, 8.388, 9.938], [4.051, 2.9, 14.388], [9.304, 1.963, 7.671], [6.954, 1.474, 11.564], [8.743, 6.346, 7.856], [9.842, 10.011, 7.778], [0.101, 4.254, 12.802], [4.4, 3.028, 5.518], [8.041, 9.118, 10.57], [3.531, 5.275, 6.912], [5.405, 3.905, 10.251], [2.622, 3.448, 12.35], [7.236, 1.981, 5.767], [2.794, 10.474, 6.431], [9.833, 9.723, 6.178], [7.792, 6.409, 5.328], [9.876, 0.857, 11.619], [8.468, 1.442, 12.131], [3.943, 6.858, 6.539], [9.779, 0.918, 10.02], [7.516, 4.09, 8.951], [9.123, 7.176, 11.879], [2.828, 7.73, 5.725], [3.059, 2.506, 7.554], [2.815, 0.906, 7.783], [6.211, 0.066, 11.808], [2.249, 1.804, 20.86], [4.209, 1.906, 19.138], [2.494, 6.063, 17.057], [0.601, 6.951, 18.933], [0.67, 4.648, 24.09], [5.772, 4.498, 20.393], [9.273, 3.129, 19.086], [0.645, 0.313, 20.44], [2.421, 7.312, 22.985], [7.669, 4.648, 24.09], [4.935, 5.451, 16.426], [3.502, 1.041, 16.554], [7.671, 5.901, 22.506], [5.965, -0.737, 20.62], [9.42, 7.312, 22.988], [6.002, 1.756, 20.864], [7.668, 3.177, 22.702], [5.917, 2.061, 22.992], [0.669, 8.427, 22.702], [9.418, 3.5, 24.517], [7.671, -0.604, 24.096], [7.668, 0.65, 22.514], [5.864, 2.658, 17.072], [0.67, -0.605, 24.096], [5.924, 8.749, 24.517], [2.42, 3.498, 24.519], [2.481, 3.03, 19.272], [0.69, 3.944, 19.02], [7.672, 8.429, 22.699], [3.85, 4.465, 18.484], [7.587, 5.618, 20.356], [7.671, 4.263, 18.777], [5.914, 0.693, 24.468], [7.664, 6.991, 18.95], [2.418, 5.941, 24.457], [0.651, 5.578, 20.386], [5.919, 5.944, 24.46], [4.168, 4.648, 24.088], [6.064, 2.906, 19.0], [4.166, 3.175, 22.7], [9.418, 8.747, 24.52], [9.421, 0.691, 24.468], [2.259, 8.411, 19.063], [9.407, 7.026, 20.881], [6.027, 8.368, 19.05], [2.417, 0.688, 24.47], [9.355, 8.251, 19.27], [5.917, 3.503, 24.514], [4.22, 0.328, 20.414], [5.816, 7.054, 20.788], [2.37, -0.754, 20.621], [2.417, 2.058, 22.995], [0.669, 5.9, 22.504], [4.17, 5.901, 22.504], [2.422, 8.746, 24.515], [9.892, 2.482, 17.171], [9.422, 5.942, 24.462], [9.404, -0.781, 20.792], [2.498, 7.073, 20.739], [0.669, 0.648, 22.513], [2.508, 4.502, 20.692], [1.73, 1.163, 18.391], [9.418, 2.06, 22.994], [4.155, 5.705, 20.451], [4.166, 0.649, 22.512], [5.922, 7.312, 22.986], [9.357, 4.549, 20.601], [4.172, -0.604, 24.095], [4.174, 8.428, 22.701], [7.718, 1.732, 18.94], [7.686, 0.364, 20.416], [0.67, 3.175, 22.702], [7.088, 8.269, 15.871], [9.621, 1.802, 20.657], [0.508, 2.433, 16.169], [3.951, 5.704, 17.467], [0.489, 9.448, 18.939], [9.873, 4.172, 14.198], [10.519, 2.724, 14.732], [8.495, 8.212, 16.284], [4.387, 8.405, 13.872], [4.614, 2.388, 15.933], [2.228, 9.469, 17.137], [0.013, 5.212, 15.149], [1.055, 0.954, 16.038], [4.243, 6.814, 18.58], [2.207, 0.458, 17.06], [1.761, 5.147, 15.648], [5.83, 8.276, 13.864], [1.698, 3.363, 16.494], [6.465, 8.11, 12.438], [7.74, 9.494, 18.892], [7.416, 4.93, 11.875], [2.795, 5.266, 14.235], [6.667, 9.394, 14.735], [6.051, 8.375, 16.987], [4.162, 9.332, 18.993], [6.546, 7.154, 14.793]]}, "run_times": ["melt and quench of 2 cells with the learned potential PET-MAD, 64 runs (170 atoms): 2,056 to 5,456 s each on 4 vCPUs (AMD EPYC, Intel Xeon).", "r²SCAN relaxation, 127 runs (170 atoms): 117 to 1,226 s each on 16 vCPUs (AMD EPYC, Intel Xeon).", "HSE06 single point, 4 runs (170 atoms): 515 to 1,251 s each on 16 vCPUs (AMD EPYC, Intel Xeon)."]}